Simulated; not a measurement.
{"formula": "TaMnFeAl", "space_group": "F-43m", "property": "relaxed structure and formation energy", "method": {"name": "r²SCAN", "program": "dft", "known_error": "On magnetic metals in our tests, it missed measured formation enthalpies by 0.08 eV per atom and volumes by 2% on average. Its competing phases and elements may have used any of our builds. Put on one zero, their energies agreed within 0.13 meV per atom in nine of ten, but about one magnetic run in fifty ended in another state."}, "notes": ["A learned potential took the relaxation's first steps, and DFT finished it. No distortion of lower symmetry was looked for, except any that an order of spins or orbitals brings, so the crystal may be unstable against one.", "The values with spin–orbit coupling rest on a further run, with no atom moved and the spins started along c. All the others leave it out.", "The hull is built from a list of measured and predicted phases of these elements, in the same method. Most of those were relaxed by a learned potential and then loosely by DFT, which in a few left the potential's cell as it was.", "In our tests the cohesive energies of 22 transition metals missed by 0.4 eV per atom on average, and a compound carries its elements' errors in proportion.", "The states at the Fermi level are averaged over about 0.1 eV.", "Our list of phases has no other structure of this formula, so none was compared.", "r²SCAN puts the magnetic metals Cr, Fe and Co too low in energy beside many of their compounds, so one that has been made can seem unstable, most of all where that element is among its competing phases. In our tests, the formation energies of CoSb, Co₂P, Zr₂Co, HfCo₂, FeGe, FeSi and Cr₃Si lay about 0.1 to 0.2 eV per atom above measured ones, but those of Pt's alloys with Cr or Fe (CrPt₃, FePt, FePt₃ and Fe₃Pt) lay about as far below.", "r²SCAN can give a metal moments that are too large, or that the real one lacks, and can choose the wrong order."], "structure": {"cell": {"a": 6.119}, "sites": [["Ta", "4a", 0, 0, 0], ["Mn", "4c", 0.25, 0.25, 0.25], ["Fe", "4d", 0.75, 0.75, 0.75], ["Al", "4b", 0.5, 0.5, 0.5]], "relaxed_in": "r²SCAN", "before_relaxation": {"source": "a calculated one from the Open Quantum Materials Database", "space_group": "F-43m", "cell": {"a": 5.936}, "sites": [["Ta", "4a", 0, 0, 0], ["Mn", "4c", 0.25, 0.25, 0.25], ["Fe", "4d", 0.75, 0.75, 0.75], ["Al", "4b", 0.5, 0.5, 0.5]]}}, "values": {"formation_energy_eV_per_atom": -0.192, "energy_above_hull_meV_per_atom": 74, "cohesive_energy_eV_per_atom": 5.05, "band_gap_eV": 0.0, "states_at_fermi_level_per_eV_per_atom": 0.38, "unenhanced_sommerfeld_coefficient_mJ_per_K2_per_mol_of_atoms": 0.89, "density_g_per_cm3": 9.24, "volume_Å3_per_atom": 14.32, "magnetic_order": "ferrimagnetic", "kind_of_order_is_decided_in_this_method": true, "net_moment_μB_per_formula_unit": 4.91, "formation_energy_with_spin_orbit_eV_per_atom": -0.192, "band_gap_with_spin_orbit_eV": 0.0, "states_at_fermi_level_with_spin_orbit_per_eV_per_atom": 0.42, "dimensions_of_bonding": 3, "is_polar": false, "nearest_neighbours_Å": {"Mn–Al": 2.65, "Ta–Fe": 2.65, "Ta–Mn": 2.65}, "neighbours": {"Ta": "4 Mn at 2.65 Å, 4 Fe at 2.65 Å and 6 Al at 3.06 Å", "Mn": "4 Al at 2.65 Å, 4 Ta at 2.65 Å and 6 Fe at 3.06 Å", "Fe": "4 Ta at 2.65 Å, 4 Al at 2.65 Å and 6 Mn at 3.06 Å", "Al": "4 Mn at 2.65 Å, 4 Fe at 2.65 Å and 6 Ta at 3.06 Å"}, "lowest_mixture_of_other_formulas": [{"formula": "Fe2TaAl", "space_group": "Fm-3m", "share_of_atoms": 0.5, "formation_energy_eV_per_atom": -0.289, "structure_is_from": "the Materials Project"}, {"formula": "Ta2Mn3Al", "space_group": "P6_3/mmc", "share_of_atoms": 0.375, "formation_energy_eV_per_atom": -0.214, "structure_is_by_analogy": true}, {"formula": "MnAl", "space_group": "P4/mmm", "share_of_atoms": 0.125, "formation_energy_eV_per_atom": -0.324, "structure_is_from": "the Materials Project"}], "energy_above_that_mixture_meV_per_atom": 74}, "notes_on_the_results": {"notes": ["The formation energy is relative to bcc Ta, antiferromagnetic δ-Mn (lower in r²SCAN than its usual form), ferromagnetic bcc Fe and fcc Al."]}, "run_times": {"relaxation_and_ground_state": ["The learned potential PET-OMat, first guess at the structure, which DFT may not use (4 atoms): 8 s on 4 vCPUs (AMD EPYC).", "r²SCAN single point, 2 runs (4 atoms, spin-polarised): 7 s (6×6×6 k-mesh) and 21 s (9×9×9 k-mesh, light settings) on 4 vCPUs (AMD EPYC).", "r²SCAN relaxation, 2 runs (4 atoms, 9×9×9 k-mesh, spin-polarised, 7 steps): 16 to 17 s each on 4 vCPUs (AMD EPYC).", "r²SCAN relaxation, 7 runs (spin-polarised): from 7 s (4 atoms, 15×15×15 k-mesh, 4 steps) to 40 s (16 atoms, 243 k-points, 8 steps) on 16 vCPUs (AMD EPYC), summing to 2.4 min.", "r²SCAN single point, 9 runs (spin-polarised): from 6 s (4 atoms, 9×9×9 k-mesh, light settings) to 63 s (8 atoms, 864 k-points) on 4 vCPUs (AMD EPYC), summing to 3.7 min.", "r²SCAN single point, 5 runs (16 atoms, spin-polarised): from 11 s (256 k-points, light settings) to 54 s (1,024 k-points) on 16 vCPUs (AMD EPYC), summing to 1.9 min.", "r²SCAN single point with band energies, 2 runs (4 atoms, 16×16×16 k-mesh, spin-polarised): 21 s (bands at 26 k-points) and 41 s (bands at 132 k-points) on 4 vCPUs (AMD EPYC).", "r²SCAN single point with density of states (4 atoms, 13×13×13 k-mesh, spin-polarised): 21 s on 4 vCPUs (AMD EPYC).", "r²SCAN+SOC single point with density of states (4 atoms, 13×13×13 k-mesh): 15 s on 16 vCPUs (AMD EPYC).", "Together these used 99 vCPU-minutes."]}}